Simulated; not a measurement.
{"formula": "Sr4PtO6", "space_group": "R-3c", "property": "lattice thermal conductivity", "of": {"temperature_K": 600}, "method": {"name": "the phonons' Boltzmann equation with three-phonon, four-phonon and isotope scattering, and wave-like tunnelling between branches, on forces from r²SCAN", "program": "The DFT code, phono3py 4.13 and FourPhonon 1.3, with our own scripts for the force constants", "known_error": "In our test of r²SCAN near 300 K on 7 crystals with such strongly damped phonons, it was typically a factor of 1.4 from the measured value, and mostly too low."}, "notes": ["The conductivity is a mean over directions, for the perfect lattice as it is at 0 K, whether or not that survives to this temperature.", "The force constants were fitted to the forces in 64 randomly displaced supercells, with Born charges found by perturbation theory with r²SCAN.", "The strongest bonds set the cubic forces' share, which says little of a loosely held atom.", "The carriers' medians are weighted by the heat that each mode carries, and that of the free path needn't be the product of the other two. These medians follow whichever modes still carry the heat, so more scattering can raise them.", "Branches are counted from the lowest at each wavevector.", "The phonons' mesh has 375 wavevectors, and a listed mode's share of the heat is that of all its equivalent wavevectors together. The modes nearest Γ also stand for the longer waves that the mesh misses, so their shares, and those of the lowest frequencies, depend on the mesh.", "Tunnelling between branches is in the conductivity, and is left out of the shares of the heat and of the medians.", "The grains' walls are taken to scatter every phonon. The values by axis within one grain have the bulk crystal's tunnelling.", "An element's sites are numbered in the order in which the structure lists them.", "Wavevectors q are in the reciprocal axes of the conventional cell.", "The values leave out spin–orbit coupling.", "The remaining notes are on the crystal's structure and ground state.", "In our tests on compounds of Rh, Ir, Pd, Pt or Au with oxygen or a halogen, the gap in r²SCAN was typically 30 to 50% narrower than HSE06's, which may itself be too wide."], "caution": "Some of these results are doubtful; see the notes after them.", "values": {"conductivity_W_per_m_K": 2.0, "conductivity_by_axis_W_per_m_K": {"a": 1.9, "b": 1.9, "c": 2.2}, "isotopically_pure_conductivity_W_per_m_K": 2.0, "conductivity_in_100_nm_grains_W_per_m_K": 1.7, "conductivity_by_axis_within_one_100_nm_grain_W_per_m_K": {"a": 1.7, "b": 1.7, "c": 1.9}, "frequency_below_which_heat_is_carried_in_100_nm_grains_cm-1": {"50%": 71, "90%": 188}, "percent_of_heat_by_the_lowest_three_branches_in_100_nm_grains": 61, "lattice_thermal_diffusivity_mm2_per_s": 0.75, "isochoric_heat_capacity_MJ_per_m3_K": 2.66, "heat_carriers": {"median_free_path_nm": 9.6, "median_speed_km_per_s": 2.6, "median_lifetime_ps": 3.2, "percent_of_heat_capacity_that_carries_half_the_heat": 0.94}, "frequency_below_which_heat_is_carried_cm-1": {"50%": 62, "90%": 173}, "percent_of_heat_by_frequency_cm-1": {"0 to 50": 39, "50 to 100": 37, "100 to 150": 11, "150 to 200": 5, "200 to 250": 1, "250 to 300": 1, "300 to 350": 1, "350 to 400": 1, "over 400": 4}, "percent_of_heat_by_branch": {"1": 20, "2": 22, "3": 25, "4": 4, "5": 5, "6": 1, "7 to 66": 24}, "modes_that_carry_the_most_heat": [{"branch": 3, "at": "q = (1/5, 0, 0)", "equivalent_wavevectors": 6, "frequency_cm-1": 39, "speed_km_per_s": 4.9, "lifetime_ps": 9.5, "percent_of_heat": 6.0}, {"branch": 3, "at": "q = (0, 0, 1/5)", "equivalent_wavevectors": 2, "frequency_cm-1": 32, "speed_km_per_s": 5.7, "lifetime_ps": 19, "percent_of_heat": 3.8}, {"branch": 1, "at": "q = (1/5, 0, 0)", "equivalent_wavevectors": 6, "frequency_cm-1": 21, "speed_km_per_s": 2.7, "lifetime_ps": 18, "percent_of_heat": 3.3}, {"branch": 3, "at": "q = (0, 1/5, 1/5)", "equivalent_wavevectors": 6, "frequency_cm-1": 49, "speed_km_per_s": 4.9, "lifetime_ps": 5.5, "percent_of_heat": 2.8}, {"branch": 3, "at": "q = (1/5, 0, 1/5)", "equivalent_wavevectors": 6, "frequency_cm-1": 51, "speed_km_per_s": 5.0, "lifetime_ps": 5.3, "percent_of_heat": 2.7}, {"branch": 2, "at": "q = (0, 1/5, 1/5)", "equivalent_wavevectors": 6, "frequency_cm-1": 29, "speed_km_per_s": 3.0, "lifetime_ps": 13, "percent_of_heat": 2.5}, {"branch": 2, "at": "q = (1/5, 0, 0)", "equivalent_wavevectors": 6, "frequency_cm-1": 23, "speed_km_per_s": 2.9, "lifetime_ps": 10, "percent_of_heat": 2.4}, {"branch": 2, "at": "q = (1/5, 0, 1/5)", "equivalent_wavevectors": 6, "frequency_cm-1": 29, "speed_km_per_s": 2.9, "lifetime_ps": 13, "percent_of_heat": 2.3}], "heat_capacity_weighted_anharmonic_linewidth_percent_of_frequency": 4.2, "cubic_forces_at_classical_thermal_displacements_percent_of_harmonic": 23, "four_phonon_percent_of_heat_carrying_phonons_scattering": 10, "tunnelling_percent_of_conductivity": 23}, "structure": {"cell": {"a": 9.749, "c": 11.913}, "sites": [["Sr", "6a", 0, 0, 0.25], ["Sr", "18e", 0.368, 0, 0.25], ["Pt", "6b", 0, 0, 0], ["O", "36f", 0.0272, 0.1852, 0.4]], "relaxed_in": "r²SCAN", "starting_structure": "a measured one from the Crystallography Open Database"}, "ground_state": {"method": "r²SCAN", "program": "dft", "energy_above_hull_meV_per_atom": 0, "magnetic_order": "none"}, "notes_on_the_results": {"notes": ["The conductivity would be 9% higher without four-phonon scattering, and unchanged in the relaxation-time approximation.", "Our own correction for the longest sound waves, which phono3py's mesh samples poorly, gives 10% of the conductivity.", "Tunnelling isn't calculated again for the mean values without four-phonon scattering, with one isotope of each element and in grains, but is held at 0.45 W/(m K).", "By the fitted force constants, the lowest optical mode at Γ is 82 cm⁻¹, moving the atoms mostly perpendicular to c, with 87% of its kinetic energy on Sr (61% on Sr1 and 27% on Sr2) and 13% on O; and the lowest mode of the waves that double the cell, at q = (1/2, 0, 1/2), is 59 cm⁻¹, moving the atoms mostly perpendicular to c, with 69% of its kinetic energy on Sr (46% on Sr2 and 23% on Sr1), 19% on Pt and 12% on O.", "At 600 K its phonons are strongly damped. Heat then also shifts their frequencies, which is left out, and can change the value by a third or more.", "A separate calculation of its harmonic spectrum, by frozen waves, found no imaginary mode at its own wavevectors."]}, "run_times": {"this_property": ["Drawing of randomly displaced supercells: 2 s on 4 vCPUs (Intel Xeon).", "r²SCAN single point, 66 runs: from 8 s (66 atoms, 4 k-points) to 41 s (110 atoms, 2×2×2 k-mesh) on 16 vCPUs (AMD EPYC), summing to 19 min.", "r²SCAN single point, 2 runs (88 atoms, 2 k-points): 25 s each on 4 vCPUs (AMD EPYC).", "r²SCAN DFPT permittivity and Born charges with their ground state (22 atoms, 54 k-points, further k-points of its own for the field's response): 17 s on 16 vCPUs (AMD EPYC).", "phono3py and FourPhonon, phonon Boltzmann transport with three-phonon scattering and randomly sampled four-phonon processes, after a fit of force constants to given forces (22 atoms, 375 three-phonon q-points): 5.8 min on 16 vCPUs (AMD EPYC).", "Together these used 6.8 vCPU-hours."]}}